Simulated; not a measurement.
{"formula": "RbInO2", "space_group": "R-3m", "property": "relaxed structure and formation energy", "method": {"name": "r²SCAN", "program": "dft", "known_error": "On oxides and halides in our tests, it missed measured formation enthalpies by 0.07 eV per atom and volumes by 1% on average. Its competing phases and elements may have used any of our builds. Put on one zero, their energies agreed within 0.13 meV per atom in nine of ten, but about one magnetic run in fifty ended in another state."}, "notes": ["A learned potential took the relaxation's first steps, and DFT finished it. No distortion of lower symmetry was looked for, except any that an order of spins or orbitals brings, so the crystal may be unstable against one.", "The hull is built from a list of measured and predicted phases of these elements, in the same method. Most of those were relaxed by a learned potential and then loosely by DFT, which in a few left the potential's cell as it was.", "The formation energy is relative to bcc Rb, tetragonal In and O₂ molecules.", "The gap in r²SCAN is typically 20 to 30% too narrow, by our tests."], "values": {"formation_energy_eV_per_atom": -1.737, "energy_above_hull_meV_per_atom": 0, "cohesive_energy_eV_per_atom": 3.94, "band_gap_eV": 2.77, "gap_is_direct": false, "least_direct_gap_eV": 2.95, "density_g_per_cm3": 6.22, "volume_Å3_per_atom": 15.51, "magnetic_order": "none", "dimensions_of_bonding": 3, "is_polar": false, "nearest_neighbours_Å": {"In–O": 2.23, "Rb–O": 2.84}, "neighbours": {"Rb": "6 O at 2.84 Å", "In": "6 O at 2.23 Å [InO₆ octahedron, angles 83 to 97°]", "O": "3 In at 2.23 Å and 3 Rb at 2.84 Å"}, "shortest_distances_of_other_pairs_Å": {"Rb–Rb": 3.35, "In–In": 3.35, "Rb–In": 3.74}, "lowest_mixture_of_other_formulas": [{"formula": "Rb2In4O7", "space_group": "P-31m", "share_of_atoms": 0.65, "formation_energy_eV_per_atom": -1.77, "structure_is_from": "the Materials Project"}, {"formula": "Rb3InO3", "space_group": "P2_1/c", "share_of_atoms": 0.35, "formation_energy_eV_per_atom": -1.525, "structure_is_from": "the Materials Project"}], "energy_above_that_mixture_meV_per_atom": -53}, "structure": {"cell": {"a": 3.346, "c": 19.199}, "sites": [["Rb", "3a", 0, 0, 0], ["In", "3b", 0, 0, 0.5], ["O", "6c", 0, 0, 0.225]], "relaxed_in": "r²SCAN", "before_relaxation": {"source": "a calculated one, made by putting other elements into a structure from the Materials Project or the Crystallography Open Database and relaxing it with the learned potential PET-OMat", "space_group": "R-3m", "cell": {"a": 3.401, "c": 19.35}, "sites": [["Rb", "3a", 0, 0, 0], ["In", "3b", 0, 0, 0.5], ["O", "6c", 0, 0, 0.2254]]}}, "notes_on_the_results": {"notes": ["Through its 6 O, In shares edges with 6 In. That count leaves out Rb.", "Learned potentials relaxed some other structures of this formula and put them higher, and DFT didn't calculate them. The nearest is in space group I4_1/amd, and is estimated to lie about 285 meV per atom higher.", "The relaxed crystal is itself among the listed phases, one built by analogy with a form of KInO₂.", "No moments survive from a start with parallel spins.", "The band gap is indirect, from the zone-boundary point k = (0.5, 0, 0.5) to Γ. The least direct gap lies at Γ. Here k is in the reciprocal axes of the conventional cell."]}, "run_times": {"relaxation_and_ground_state": ["The learned potential PET-MAD, first guess at the structure, which DFT may not use (4 atoms): 15 s on 4 vCPUs (Intel Xeon).", "r²SCAN single point, 2 runs (4 atoms): 3 s (196 k-points, spin-polarised) and 9 s (722 k-points) on 4 vCPUs.", "r²SCAN relaxation (4 atoms, 196 k-points, 6 steps): 7 s on 4 vCPUs (Intel Xeon 6975P-C).", "r²SCAN single point with band energies, 2 runs (4 atoms, 196 k-points): 4 s (bands at 99 k-points) and 4 s (bands at 9 k-points) on 4 vCPUs.", "Together these used 2.8 vCPU-minutes."]}}